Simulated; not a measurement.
{"formula": "TlPu2I6", "space_group": "P-31m", "property": "magnetic ground state among collinear orders", "method": {"name": "r²SCAN+U (U = 1 eV on Pu)", "program": "dft", "known_error": "Our tests don't give its error for the magnetic order of a compound of Np or Pu, and it can choose the wrong order, or give one to a crystal that really has none."}, "notes": ["The moments are spins alone, and a site's is that within a sphere whose radius is about 0.4 of its atom's shortest bond.", "The values with spin–orbit coupling rest on a further run, with no atom moved and the spins started along c. All the others leave it out. A small change in an actinide's spin doesn't show that the coupling matters little.", "The moments on plutonium are the spins alone, without the orbital moment, which opposes the spin and is usually as large or larger. The real moments on plutonium, and their order, may be quite different, or they may vanish. With five 5f electrons plutonium's real moment is about 1 μB at most, and with six it is zero, so a larger spin here doesn't mean a larger real moment."], "caution": "Some of these results are doubtful; see the notes after them.", "structure": {"cell": {"a": 8.099, "c": 7.595}, "sites": [["Tl", "1a", 0, 0, 0], ["Pu", "2d", "1/3", "2/3", 0.5], ["I", "6k", 0.3618, 0, 0.2571]], "relaxed_in": "r²SCAN+U (U = 1 eV on Pu)", "starting_structure": "a calculated one from the Alexandria database"}, "values": {"magnetic_order": "ferromagnetic", "kind_of_order_is_decided_in_this_method": false, "net_moment_μB_per_formula_unit": 11.0, "magnetisation_T": 0.3, "site_moments_μB": {"Pu": 5.31, "I": -0.04}, "with_spin_orbit": {"sizes_of_spin_moments_μB": {"Pu": 5.15}, "net_spin_moment_μB_per_formula_unit": 10.72}, "without_it_on_the_same_k_points": {"sizes_of_spin_moments_μB": {"Pu": 5.31}, "net_spin_moment_μB_per_formula_unit": 11.0}}, "ground_state": {"method": "r²SCAN+U", "program": "dft", "energy_above_hull_meV_per_atom": 0}, "notes_on_the_results": {"notes": ["By their coarse meshes of k-points, the list's energies can be several meV off.", "The magnetic order is undecided, since the lowest states are too close to rank with confidence. One of them has opposed spins and no net moment, and the values are for another.", "This is the lowest state found from 13 collinear starts. The list's distances and energies, per Pu, are from rougher runs with fewer k-points, on the structure relaxed from parallel spins. With the full k-points, and relaxed only where that promised a gain, the best other state lies 0.2 meV per Pu higher. The list leaves out further states, from +3.2 up.", "An order of the f orbitals strains the crystal by up to 1.1% and shifts atoms by up to 0.03 Å, which is averaged out in the structure that is given. Before that averaging, Pu has 6 I (2 at 3.17, 2 at 3.18 and 2 at 3.20 Å).", "The electrons with a U may settle in several states, and this is the lowest that a search found in this cell. The orbitals with a U have less symmetry than the starting structure, and the atoms were free to follow. An order of f orbitals can distort a crystal far more here than it really does. A run that starts from free atoms' orbitals, with high parallel spins, ends instead in a metal. That lies 15 meV per atom above the lowest state that a search of the orbitals finds, with both on a starting guess that a learned potential had relaxed and DFT hadn't."]}}